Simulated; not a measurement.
{"formula": "CsZnInAs2", "space_group": "C2/m", "property": "Bader charges", "method": {"name": "r²SCAN+rVV10, with Bader's analysis of the density", "program": "our DFT code", "known_error": "In our tests on over 100 crystals, our DFT code's and VASP's mean charges of an element differed by 0.01 e in the median, and by about 0.3 e at most, in perchlorates, where our DFT code's match a calculation with all the electrons."}, "notes": ["A Bader charge is not an oxidation state: in a salt it's usually smaller, and in an alloy it also counts how the atoms share the space.", "Our own script averages the atoms' charges, and gives any maximum of the density on a bond between two like atoms of a non-metal or metalloid to those atoms."], "caution": "The crystal's structure or ground state is in some doubt; see the notes after the results.", "structure": {"cell": {"a": 13.815, "b": 4.29, "c": 10.262, "beta": 98.56}, "sites": [["Cs", "4i", 0.1554, 0, 0.1619], ["Zn", "4i", 0.1759, 0, 0.5724], ["In", "4i", 0.4544, 0, 0.3221], ["As", "4i", 0.1244, 0, 0.8006], ["As", "4i", 0.3631, 0, 0.5554]], "relaxed_in": "r²SCAN+rVV10", "starting_structure": "a calculated one from the Alexandria database"}, "values": {"mean_charges_e": {"Cs": 0.75, "Zn": 0.54, "In": 0.75, "As": -1.02}, "mean_basin_volumes_Å3": {"Cs": 39.7, "Zn": 15.8, "In": 23.2, "As": 34.5}}, "ground_state": {"method": "r²SCAN+rVV10", "program": "our DFT code", "energy_above_hull_meV_per_atom": 3, "magnetic_order": "none"}, "notes_on_the_results": {"notes": ["The remaining notes are on the crystal's structure and ground state.", "At its size, the gap in r²SCAN+rVV10 is typically 20 to 40% too narrow, by our tests, and can be under half the real one."]}, "run_times": {"this_property": ["Our DFT code, r²SCAN+rVV10 single point with Bader charges (10 atoms, 144 k-points): 19 s on 16 vCPUs (Intel Xeon)."]}}